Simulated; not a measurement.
{"formula": "PdAgAu2", "space_group": "Fm-3m", "property": "Bader charges", "method": {"name": "r²SCAN, with Bader's analysis of the density", "program": "our DFT code", "known_error": "In our tests on over 100 crystals, our DFT code's and VASP's mean charges of an element differed by 0.01 e in the median, and by about 0.3 e at most, in perchlorates, where our DFT code's match a calculation with all the electrons."}, "notes": ["A Bader charge is not an oxidation state: in a salt it's usually smaller, and in an alloy it also counts how the atoms share the space.", "Our own script averages the atoms' charges, and gives any maximum of the density on a bond between two like atoms of a non-metal or metalloid to those atoms.", "Electrons between the atoms, as in an electride, count as an atom's unless the density has a maximum there.", "The values leave out spin–orbit coupling."], "structure": {"cell": {"a": 6.462}, "sites": [["Pd", "4a", 0, 0, 0], ["Ag", "4b", 0.5, 0.5, 0.5], ["Au", "8c", 0.25, 0.25, 0.25]], "relaxed_in": "r²SCAN", "starting_structure": "a calculated one from the Materials Project"}, "values": {"mean_charges_e": {"Pd": 0.05, "Ag": 0.29, "Au": -0.17}, "mean_basin_volumes_Å3": {"Pd": 15.7, "Ag": 15.0, "Au": 18.4}}, "ground_state": {"method": "r²SCAN", "program": "our DFT code", "energy_above_hull_meV_per_atom": 31, "magnetic_order": "none"}, "notes_on_the_results": {"notes": ["The remaining notes are on the crystal's structure and ground state.", "The crystal lies 31 meV per atom above another structure of this formula, one from Alexandria in space group P4/mmm."]}, "run_times": {"this_property": ["Our DFT code, r²SCAN single point with Bader charges (4 atoms, 15×15×15 k-mesh): 12 s on 4 vCPUs (Intel Xeon)."]}}